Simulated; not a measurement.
{"formula": "Rb6ReP4", "space_group": "P6_3mc", "property": "plasma frequency and Fermi velocity", "method": {"name": "r²SCAN+rVV10", "program": "The DFT code and BoltzTraP2 26.3.1", "known_error": "In our tests on 28 metals, its plasma frequencies missed the measured ones by 13% in the median and were mostly too high, most of all in the magnets Fe and FeSn, at 1.7 and 2.6 times the measured."}, "notes": ["BoltzTraP2 interpolated the bands from 80 irreducible k-points. The sums over the Fermi surface are at 300 K, without spin–orbit coupling, averaged over magnetic domains. The plasma frequency is Drude's, unscreened. All electrons are taken to have one mean free path λ, which isn't calculated. Correlations that make electrons heavier are left out.", "These are the figures of the magnetic order that is given, and can change much with that order."], "caution": "The crystal's structure or ground state is in some doubt; see the notes after the results.", "structure": {"cell": {"a": 10.417, "c": 8.138}, "sites": [["Rb", "6c", 0.1414, 0.8586, 0], ["Rb", "6c", 0.4673, 0.5327, 0.312], ["Re", "2b", "1/3", "2/3", 0.7075], ["P", "2b", "1/3", "2/3", 0.9866], ["P", "6c", 0.2147, 0.7853, 0.6175]], "relaxed_in": "r²SCAN+rVV10", "starting_structure": "a calculated one from the Alexandria database"}, "values": {"plasma_frequency_eV": 0.35, "rms_fermi_velocity_1e5_m_per_s": 1.21, "resistivity_times_mean_free_path_1e-16_ohm_m2": 523, "lowest_plasma_frequency_eV": 0.34, "highest_plasma_frequency_eV": 0.35, "resistivity_times_mean_free_path_along_best_axis_1e-16_ohm_m2": 487, "resistivity_times_mean_free_path_along_worst_axis_1e-16_ohm_m2": 543}, "ground_state": {"method": "r²SCAN+rVV10", "program": "dft", "energy_above_hull_meV_per_atom": 0, "magnetic_order": "antiferromagnetic"}, "notes_on_the_results": {"notes": ["The plasma frequency is 0.35 eV in the ab plane and 0.34 along c, with a root mean square of 0.35. On their own k-mesh, these sums have 0.11 states per eV and atom at the Fermi level.", "The resistivity times λ is 543 × 10⁻¹⁶ Ω m² in the ab plane and 487 along c, with a harmonic mean of 523.", "The remaining notes are on the crystal's structure and ground state.", "Each spin is spread over several atoms or lies between them. The spin density's absolute value adds up to 0.54 μB per formula unit, and the moments within atomic spheres, without their signs, to 0.06. The state that counts as parallel spins has a net moment of 0.43 μB per formula unit. DFT often gives a metal weak moments that the real one lacks, so this one's may not be real.", "The ground state's Fermi level lies about 0.3 eV above a gap of about 0.7 eV, with 4 electrons between them for every 44 atoms.", "A further run with spin–orbit coupling ended with markedly other moments than the ground state's, which may or may not be the coupling's doing."]}, "run_times": {"this_property": ["r²SCAN+rVV10 single point with band energies, 5 runs (44 atoms, 108 k-points, spin-polarised): from 5.3 min (bands at 16 k-points) to 47 min (bands at 320 k-points) on 16 vCPUs (Intel Xeon), summing to 1.8 h.", "BoltzTraP2, band interpolation and Boltzmann transport, 3 runs (44 atoms): from 3 s (24 bands, 16 irreducible k-points) to 3 s (20 bands, 80 irreducible k-points) on 16 vCPUs (AMD EPYC), summing to 9 s.", "Together these used 28 vCPU-hours."]}}